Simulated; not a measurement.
{"formula": "Rb2NaGaBi2", "space_group": "Ibam", "property": "electric field gradients and quadrupole couplings", "method": {"name": "r²SCAN+rVV10", "program": "dft", "known_error": "In our tests on 74 crystals, 83 quadrupole couplings of various elements lay typically 10% from the measured ones, and within 25% four times in five, though small ones can be far off."}, "notes": ["The gradients are for atoms at rest. Vzz is the tensor's principal value of largest size. A coupling is the size of eQVzz/h, for the isotope's tabulated quadrupole moment Q (Stone, IAEA, INDC(NDS)-0833, 2021, and for Bi arXiv:2503.19488). The gradients are calculated with harder PAW data than usual, which can change the gradients at elements other than Bi by about a tenth.", "Spin–orbit coupling is left out, which can move the gradients at and beside Bi. In our tests it moved some heavy elements' by next to nothing, and Bi's in Bi₂Se₃ by over half.", "The remaining notes are on the crystal's structure and ground state.", "The ground state's two gaps alone don't show whether spin–orbit coupling has inverted the bands.", "Without spin–orbit coupling, the gap in r²SCAN+rVV10 of a compound of Pb, Bi or Po can be far wider than the real one, as it is in PbTe and Bi₂Te₃.", "With spin–orbit coupling a gap in r²SCAN+rVV10 is usually too narrow, unless the bands are inverted, so it needn't be nearer the real one than the gap without."], "structure": {"cell": {"a": 7.308, "b": 16.317, "c": 7.251}, "sites": [["Rb", "8j", 0.2364, 0.1673, 0], ["Na", "4a", 0, 0, 0.25], ["Ga", "4b", 0.5, 0, 0.25], ["Bi", "8j", 0.2077, 0.4037, 0]], "relaxed_in": "r²SCAN+rVV10", "starting_structure": "a calculated one, made by putting other elements into a structure from the Materials Project or the Crystallography Open Database and relaxing it with the learned potential PET-OMat"}, "values": {"sites": {"Rb": {"Vzz_1e21_V_per_m2": -2.66, "asymmetry": 0.24, "isotope": "87Rb", "quadrupole_coupling_size_MHz": 8.58, "highest_NQR_line_MHz": 4.33}, "Na": {"Vzz_1e21_V_per_m2": 0.79, "asymmetry": 0.29, "isotope": "23Na", "quadrupole_coupling_size_MHz": 2.0, "highest_NQR_line_MHz": 1.01}, "Ga": {"Vzz_1e21_V_per_m2": 0.75, "asymmetry": 0.42, "isotope": "69Ga", "quadrupole_coupling_size_MHz": 3.11, "highest_NQR_line_MHz": 1.6}, "Bi": {"Vzz_1e21_V_per_m2": -53.3, "asymmetry": 0.24, "Vzz_axis": "at 88° to its shortest bond (to Ga)", "isotope": "209Bi", "quadrupole_coupling_size_MHz": 544, "highest_NQR_line_MHz": 90.3}}}, "ground_state": {"method": "r²SCAN+rVV10", "program": "dft", "energy_above_hull_meV_per_atom": 0, "magnetic_order": "none"}, "notes_on_the_results": {"notes": ["By Löwdin's projections, Bi's p orbital along the axis of Vzz holds 1.63 electrons, and the two across it 1.24 each on average. These counts move charge from anions to cations, so they compare only between sites with like neighbours, and to about 0.03 electron. In our tests such counts followed large changes of a gradient, but not always those of about 10%."]}, "run_times": {"this_property": ["r²SCAN+rVV10 single point with electric field gradients (12 atoms, 96 k-points, 800 eV cutoff): 2.8 min on 4 vCPUs (AMD EPYC).", "r²SCAN+rVV10 single point (12 atoms, 96 k-points): 27 s on 4 vCPUs (AMD EPYC).", "Together these used 13 vCPU-minutes."]}}